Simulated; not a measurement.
{"formula": "Ce2N2H", "space_group": "P-3m1", "property": "magnetic ground state among collinear orders", "method": {"name": "r²SCAN", "program": "dft", "known_error": "On compounds of Ce, Yb and the actinides in our tests, it told rightly whether a magnet has a net moment or is an antiferromagnet in 29 of 41, and gave moments to 30 of 43 that have no magnetic order. Its competing phases and elements may have used any of our builds. Put on one zero, their energies agreed within 0.13 meV per atom in nine of ten, but about one magnetic run in fifty ended in another state."}, "notes": ["The moments are spins alone, and a site's is that within a sphere whose radius is about 0.4 of its atom's shortest bond.", "The polarisation is averaged over about 0.1 eV.", "r²SCAN leaves the 4f electron of trivalent Ce at the Fermi level, which can make an insulator a metal. A partly filled 4f shell has several states in r²SCAN, and a calculation can end in one that is up to 0.1 eV per atom above the lowest.", "r²SCAN can give a metal moments that are too large, or that the real one lacks, and can choose the wrong order.", "The moment on Ce is the spin alone, without the orbital moment, which opposes the spin and is usually larger."], "caution": "Some of these results are doubtful; see the notes after them.", "structure": {"cell": {"a": 3.986, "c": 5.632}, "sites": [["Ce", "2d", "1/3", "2/3", 0.2602], ["N", "2d", "1/3", "2/3", 0.6699], ["H", "1a", 0, 0, 0]], "relaxed_in": "r²SCAN", "starting_structure": "a calculated one, made by putting other elements into a structure from the Materials Project or the Crystallography Open Database and relaxing it with the learned potential PET-OMat"}, "values": {"magnetic_order": "ferromagnetic", "kind_of_order_is_decided_in_this_method": false, "net_moment_μB_per_formula_unit": 1.0, "magnetisation_T": 0.15, "site_moments_μB": {"Ce": 0.48, "N": -0.04}, "spin_polarisation_at_fermi_level_percent": 100, "whole_band_gap_of_the_insulating_spin_eV": 1.97, "list_of_orders": [{"order": "parallel spins", "energy_meV_per_magnetic_atom": 0}, {"order": "spins opposed in none of the Ce–Ce pairs at 3.55 Å and all at 3.73 Å", "energy_meV_per_magnetic_atom": 1.1}, {"order": "spins opposed in half of the Ce–Ce pairs at 3.55 Å and half at 3.73 Å", "energy_meV_per_magnetic_atom": 2.3}, {"order": "spins opposed in 2/3 of the Ce–Ce pairs at 3.55 Å and 2/3 at 3.73 Å", "energy_meV_per_magnetic_atom": 5.2}, {"order": "spins opposed in all of the Ce–Ce pairs at 3.55 Å and none at 3.73 Å", "energy_meV_per_magnetic_atom": 27}]}, "ground_state": {"method": "r²SCAN", "program": "dft", "energy_above_hull_meV_per_atom": 15}, "notes_on_the_results": {"notes": ["By their coarse meshes of k-points, the list's energies can be several meV off.", "The magnetic order is undecided, since the lowest states are too close to rank with confidence. The values are for one of them.", "This is the lowest state found from 14 collinear starts. The list's distances and energies, per Ce, are from rougher runs with fewer k-points, on the structure relaxed from parallel spins. The list leaves out further states, from +6.1 up.", "It is a half-metal, with its gap in the minority spin."]}}